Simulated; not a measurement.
{"formula": "MgIr4Ga3", "space_group": "P4/mmm", "property": "optical response and colour of a metal", "method": {"name": "r²SCAN", "program": "dft", "known_error": "In our tests on 21 metals, its reflectance near 633 nm missed the measured one by 4 percentage points in the median, but by 19 to 28 in copper, TiN and AuAl₂, and in an earlier test by 38 in VN."}, "notes": ["The spectrum is that of independent particles, without local fields or spin–orbit coupling. The free electrons' damping isn't calculated, but taken as 0.1 eV. The transitions between bands are smeared by 0.1 eV, and their lifetimes, which would smooth peaks and dips, are left out.", "A reflectance is a flat surface's at normal incidence, and the colour is that of its mirror reflection in daylight. They and ε are means over polarisations. The film is free-standing and has that mean ε, and the sunlight is AM1.5G. The sphere is far smaller than the wavelength, and a value for a range is a mean over photon energy.", "The lowest plasmon is taken as the first energy at which ε₁ rises through zero with an ε₂ under 2, or under 5 if that zero is sharp. The strongest peak of energy loss can lie far higher. Over 8 eV ε₁ often grazes zero, so the plasmon can be many eV wide, and another zero could have counted. Its energy hasn't been tested against measurement."], "values": {"unscreened_plasma_energy_of_free_electrons_eV": 5.6, "least_unscreened_plasma_energy_over_polarisations_eV": 5.4, "polarisation_of_plasmon_and_onset": "none, as they are those of the mean ε", "lowest_plasmon_eV": 19.96, "interband_onset_eV": null, "reflectance_percent": {"450 nm": 45, "550 nm": 45, "633 nm": 46, "650 nm": 46}, "permittivity_at_633_nm": {"ε1": 3.2, "ε2": 15}, "interband_ε2": {"0.5 eV": 21, "0.75 eV": 18, "1 eV": 15, "1.25 eV": 17, "1.5 eV": 17, "2 eV": 15, "3 eV": 14, "5 eV": 6.8}, "colour_CIELAB": {"L*": 73, "a*": 1, "b*": 1, "C*": 1}, "sunlight_absorbed_by_an_opaque_piece_percent": 46, "daylight_through_a_10_nm_film_percent": 29, "width_of_hyperbolic_range_eV": 0.0, "absorption_of_a_small_sphere_in_water_um2_per_um3": {"400 to 700 nm": 15, "700 to 1350 nm": 7.6}, "mean_interband_ε2_from_800_to_2500_nm": 17}, "structure": {"cell": {"a": 4.279, "c": 6.074}, "sites": [["Mg", "1a", 0, 0, 0], ["Ir", "4i", 0, 0.5, 0.2571], ["Ga", "1b", 0, 0, 0.5], ["Ga", "1c", 0.5, 0.5, 0], ["Ga", "1d", 0.5, 0.5, 0.5]], "relaxed_in": "r²SCAN", "starting_structure": "a calculated one from the Alexandria database"}, "ground_state": {"method": "r²SCAN", "program": "dft", "energy_above_hull_meV_per_atom": 0, "magnetic_order": "none"}, "notes_on_the_results": {"notes": ["The free electrons' plasma energy is 5.60 eV (5.7 across c and 5.4 along c). The mean ε₁ first rises through zero at 1.54 eV, but with an ε₂ of 18 that is too damped to count as a plasmon. The lowest zero that is sharp, or has little loss, is the plasmon at 19.96 eV.", "Up to 8 eV, the mean ε₂ of the transitions between bands has a local peak of 18 at 1.4 eV. It is already over 1 at 0.3 eV, the lowest energy that is looked at, so no onset is given. A clear window, in which it stays under 1 just above the plasmon, is looked for only where the plasmon lies under 5 eV.", "Between 0.5 and 5 eV, a small sphere of it in water absorbs with its most prominent peak at 4.79 eV, where its cross-section for each volume is 54 μm² per μm³ and ε is 0.58 + 6.9i. The sphere's plasmon needs ε₁ near −3.5 and a small ε₂.", "From 1.30 eV to 1.65 eV, ε₁ is negative for one polarisation and positive for another, and that is the widest of several such stretches. But to count as hyperbolic it has to be larger in size than ε₂ in both, and no such range is 0.05 eV wide. Within that stretch it comes nearest at 1.60 eV, where ε is 1.2 + 18i across c and −1.1 + 16i along c."]}, "run_times": {"this_property": ["r²SCAN single point with independent-particle optics (8 atoms, 490 k-points, 55 empty bands): 19 min on 4 vCPUs (AMD EPYC)."]}}